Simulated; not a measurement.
{"material": "amorphous Y₀.₉Al₀.₁O₁.₅ on 4H-SiC", "family": "amorphous insulators on GaN and silicon carbide", "design": {"channel": "4H-SiC", "host": "Y", "guest": "Al", "share": 0.1, "nitrogen": 0}, "what": "one periodic stack of amorphous Y₀.₉Al₀.₁O₁.₅ and 4H-SiC(0001), with two interfaces", "formula": "Al4Y34C120H24O69Si120", "method": "Quenched from the melt with the learned potential PET-MAD, and partly relaxed in r²SCAN with the channel's inner planes held. The barriers use this stack's line-up, HSE06 edges for the channel, and dielectric-dependent PBE0 edges for the vibrating glass. The channel is two mirrored halves, whose backs are capped with hydrogen and face each other across a gap.", "check_against_measurements": {"summary": "Barriers for holes were compared with 18 photoemission values from three groups, mostly of simple oxides on GaN. A change of insulator within one group's values was 0.63 eV off, against 1.03 eV for predicting no change, but among the metal oxides alone it was hardly better than predicting no change. Barriers for electrons failed the same check (1.6 eV off, no better than no change), and oxynitrides, the interface's own dipole and the other properties are unchecked.", "properties": {"barrier for holes": {"bar": "missed, with an error in a change of 0.63 eV, where 0.5 was allowed and predicting no change gives 1.03", "least_change_taken_as_resolved": "0.65 eV"}}, "failed": {"barrier for electrons": "an error in a change of 1.63 eV, against a bar of 0.50 and 1.60 for predicting no change"}}, "known_limit": "Against 12 measured cases on GaN and SiC, ten of this method's conduction edges were within about 0.8 eV, as often high as low. MgO's was about 3 eV too low, and that of an oxide of Al and Ti 1.5 eV too high. So a change in the barrier for electrons between insulators was no better than predicting none.", "caveats": ["By our own rule, a cell is partly crystallised if its cations' strongest Bragg peak is over half a perfect crystal's. Glassy ones have 0.15 to 0.4 of it, and some lie between.", "The hybrid's gaps of these glasses can miss those of real films by about 2 eV either way. Silica's is 9.9 eV against a measured 8.9 (Afanas'ev and Stesmans, 2000), and MgO's barriers on GaN are 2.3 eV for holes and 0.1 for electrons, against a measured 1.2 and 2.8 (Supardan and colleagues, 2019)."], "quench_ps": 13.8, "partly_crystallised": false, "strongest_bragg_peak_of_the_cations": 0.384, "barriers_ev": {"electrons": 0.507, "holes": 2.199}, "r2scan_gap_at_one_k_point_ev": 1.752, "largest_force_left_ev_angstrom": 0.209, "structure_from_learned_potential": {"lattice_angstrom": [[9.228, 5.328, 0.0], [-9.228, 5.328, 0.0], [0.0, 0.0, 45.442]], "sites_fractional": [["Si", 0.9981, 0.5038, 0.6048], ["Si", 0.1684, 0.8326, 0.6033], ["Si", 1.0, 0.9991, 0.6018], ["Si", 0.1657, 0.3362, 0.6007], ["Si", 0.3349, 0.6724, 0.6042], ["Si", 0.3315, 0.1676, 0.6045], ["Si", 0.4976, 0.5026, 0.6051], ["Si", 0.6679, 0.8375, 0.6027], ["Si", 0.5018, 0.0061, 0.6055], ["Si", 0.6663, 0.3388, 0.6045], ["Si", 0.8331, 0.6725, 0.6026], ["Si", 0.8336, 0.1718, 0.6041], ["C", 0.1664, 0.6663, 0.5894], ["C", 0.3336, 0.0027, 0.5899], ["C", 0.167, 0.1683, 0.589], ["C", 0.3341, 0.5044, 0.5894], ["C", 0.5005, 0.8383, 0.5897], ["C", 0.4974, 0.3354, 0.5904], ["C", 0.6634, 0.6676, 0.5892], ["C", 0.8348, 0.0042, 0.5889], ["C", 0.6673, 0.1716, 0.5899], ["C", 0.833, 0.5032, 0.5896], ["C", 0.0025, 0.8347, 0.5883], ["C", 0.9993, 0.3378, 0.5895], ["Si", 0.1664, 0.6664, 0.5481], ["Si", 0.3337, 0.0007, 0.5484], ["Si", 0.1671, 0.1671, 0.5475], ["Si", 0.3336, 0.5009, 0.5479], ["Si", 0.4998, 0.8345, 0.5483], ["Si", 0.4996, 0.3337, 0.5485], ["Si", 0.6655, 0.6662, 0.548], ["Si", 0.8332, 0.0007, 0.5478], ["Si", 0.6665, 0.1674, 0.5485], ["Si", 0.8333, 0.5002, 0.5482], ["Si", 0.0006, 0.8333, 0.5475], ["Si", 0.9998, 0.3343, 0.5479], ["C", 0.1667, 0.5, 0.5339], ["C", 0.3333, 0.8333, 0.5339], ["C", 0.1667, 1.0, 0.5339], ["C", 0.3333, 0.3333, 0.5339], ["C", 0.5, 0.6667, 0.5339], ["C", 0.5, 0.1667, 0.5339], ["C", 0.6667, 0.5, 0.5339], ["C", 0.8333, 0.8333, 0.5339], ["C", 0.6667, 1.0, 0.5339], ["C", 0.8333, 0.3333, 0.5339], ["C", 0.0, 0.6667, 0.5339], ["C", 0.0, 0.1667, 0.5339], ["Si", 0.1667, 0.5, 0.4922], ["Si", 0.3333, 0.8333, 0.4922], ["Si", 0.1667, 1.0, 0.4922], ["Si", 0.3333, 0.3333, 0.4922], ["Si", 0.5, 0.6667, 0.4922], ["Si", 0.5, 0.1667, 0.4922], ["Si", 0.6667, 0.5, 0.4922], ["Si", 0.8333, 0.8333, 0.4922], ["Si", 0.6667, 1.0, 0.4922], ["Si", 0.8333, 0.3333, 0.4922], ["Si", 0.0, 0.6667, 0.4922], ["Si", 0.0, 0.1667, 0.4922], ["C", 0.1667, 0.6667, 0.4784], ["C", 0.3333, 0.0, 0.4784], ["C", 0.1667, 0.1667, 0.4784], ["C", 0.3333, 0.5, 0.4784], ["C", 0.5, 0.8333, 0.4784], ["C", 0.5, 0.3333, 0.4784], ["C", 0.6667, 0.6667, 0.4784], ["C", 0.8333, 0.0, 0.4784], ["C", 0.6667, 0.1667, 0.4784], ["C", 0.8333, 0.5, 0.4784], ["C", 0.0, 0.8333, 0.4784], ["C", 0.0, 0.3333, 0.4784], ["Si", 0.1667, 0.6667, 0.4368], ["Si", 0.3333, 0.0, 0.4368], ["Si", 0.1667, 0.1667, 0.4368], ["Si", 0.3333, 0.5, 0.4368], ["Si", 0.5, 0.8333, 0.4368], ["Si", 0.5, 0.3333, 0.4368], ["Si", 0.6667, 0.6667, 0.4368], ["Si", 0.8333, 0.0, 0.4368], ["Si", 0.6667, 0.1667, 0.4368], ["Si", 0.8333, 0.5, 0.4368], ["Si", 0.0, 0.8333, 0.4368], ["Si", 0.0, 0.3333, 0.4368], ["C", 1.0, 0.5, 0.4231], ["C", 0.1667, 0.8333, 0.4231], ["C", 0.0, 0.0, 0.4231], ["C", 0.1667, 0.3333, 0.4231], ["C", 0.3333, 0.6667, 0.4231], ["C", 0.3333, 0.1667, 0.4231], ["C", 0.5, 0.5, 0.4231], ["C", 0.6667, 0.8333, 0.4231], ["C", 0.5, 1.0, 0.4231], ["C", 0.6667, 0.3333, 0.4231], ["C", 0.8333, 0.6667, 0.4231], ["C", 0.8333, 0.1667, 0.4231], ["Si", 1.0, 0.5, 0.3814], ["Si", 0.1667, 0.8333, 0.3814], ["Si", 0.0, 0.0, 0.3814], ["Si", 0.1667, 0.3333, 0.3814], ["Si", 0.3333, 0.6667, 0.3814], ["Si", 0.3333, 0.1667, 0.3814], ["Si", 0.5, 0.5, 0.3814], ["Si", 0.6667, 0.8333, 0.3814], ["Si", 0.5, 1.0, 0.3814], ["Si", 0.6667, 0.3333, 0.3814], ["Si", 0.8333, 0.6667, 0.3814], ["Si", 0.8333, 0.1667, 0.3814], ["C", 0.1667, 0.6667, 0.3675], ["C", 0.3333, 0.0, 0.3675], ["C", 0.1667, 0.1667, 0.3675], ["C", 0.3333, 0.5, 0.3675], ["C", 0.5, 0.8333, 0.3675], ["C", 0.5, 0.3333, 0.3675], ["C", 0.6667, 0.6667, 0.3675], ["C", 0.8333, 0.0, 0.3675], ["C", 0.6667, 0.1667, 0.3675], ["C", 0.8333, 0.5, 0.3675], ["C", 0.0, 0.8333, 0.3675], ["C", 0.0, 0.3333, 0.3675], ["H", 0.1667, 0.6667, 0.344], ["H", 0.3333, 0.0, 0.344], ["H", 0.1667, 0.1667, 0.344], ["H", 0.3333, 0.5, 0.344], ["H", 0.5, 0.8333, 0.344], ["H", 0.5, 0.3333, 0.344], ["H", 0.6667, 0.6667, 0.344], ["H", 0.8333, 0.0, 0.344], ["H", 0.6667, 0.1667, 0.344], ["H", 0.8333, 0.5, 0.344], ["H", 0.0, 0.8333, 0.344], ["H", 0.0, 0.3333, 0.344], ["Si", 0.0055, 0.5033, 0.9996], ["Si", 0.1691, 0.8376, 0.9995], ["Si", 0.9961, 0.9974, 0.9986], ["Si", 0.172, 0.3352, 0.9986], ["Si", 0.3366, 0.6678, 0.0003], ["Si", 0.3365, 0.1661, 0.9992], ["Si", 0.5068, 0.4965, 0.0001], ["Si", 0.6673, 0.8335, 0.9998], ["Si", 0.4987, 0.0003, 0.0006], ["Si", 0.6696, 0.3319, 0.002], ["Si", 0.8355, 0.6664, 0.0008], ["Si", 0.8379, 0.1695, 0.9983], ["C", 0.1693, 0.6692, 0.0133], ["C", 0.3332, 0.0006, 0.0144], ["C", 0.1667, 0.1654, 0.0122], ["C", 0.3384, 0.5003, 0.0132], ["C", 0.5015, 0.8336, 0.014], ["C", 0.5019, 0.3304, 0.0145], ["C", 0.6694, 0.6674, 0.0137], ["C", 0.8338, 0.0017, 0.0132], ["C", 0.6704, 0.1658, 0.0138], ["C", 0.8378, 0.5008, 0.0143], ["C", 0.0008, 0.8341, 0.0135], ["C", 0.0041, 0.3356, 0.0125], ["Si", 0.167, 0.6672, 0.0552], ["Si", 0.333, 0.0002, 0.0555], ["Si", 0.1665, 0.1663, 0.0546], ["Si", 0.3342, 0.4998, 0.0551], ["Si", 0.5003, 0.8333, 0.0554], ["Si", 0.4998, 0.3324, 0.0557], ["Si", 0.667, 0.6669, 0.0554], ["Si", 0.8335, 0.0006, 0.055], ["Si", 0.6675, 0.1662, 0.0554], ["Si", 0.8345, 0.5003, 0.0557], ["Si", 0.0003, 0.8339, 0.0552], ["Si", 0.0006, 0.3336, 0.0549], ["C", 0.1667, 0.5, 0.0691], ["C", 0.3333, 0.8333, 0.0691], ["C", 0.1667, 1.0, 0.0691], ["C", 0.3333, 0.3333, 0.0691], ["C", 0.5, 0.6667, 0.0691], ["C", 0.5, 0.1667, 0.0691], ["C", 0.6667, 0.5, 0.0691], ["C", 0.8333, 0.8333, 0.0691], ["C", 0.6667, 1.0, 0.0691], ["C", 0.8333, 0.3333, 0.0691], ["C", 0.0, 0.6667, 0.0691], ["C", 0.0, 0.1667, 0.0691], ["Si", 0.1667, 0.5, 0.1108], ["Si", 0.3333, 0.8333, 0.1108], ["Si", 0.1667, 1.0, 0.1108], ["Si", 0.3333, 0.3333, 0.1108], ["Si", 0.5, 0.6667, 0.1108], ["Si", 0.5, 0.1667, 0.1108], ["Si", 0.6667, 0.5, 0.1108], ["Si", 0.8333, 0.8333, 0.1108], ["Si", 0.6667, 1.0, 0.1108], ["Si", 0.8333, 0.3333, 0.1108], ["Si", 0.0, 0.6667, 0.1108], ["Si", 0.0, 0.1667, 0.1108], ["C", 0.1667, 0.6667, 0.1247], ["C", 0.3333, 0.0, 0.1247], ["C", 0.1667, 0.1667, 0.1247], ["C", 0.3333, 0.5, 0.1247], ["C", 0.5, 0.8333, 0.1247], ["C", 0.5, 0.3333, 0.1247], ["C", 0.6667, 0.6667, 0.1247], ["C", 0.8333, 0.0, 0.1247], ["C", 0.6667, 0.1667, 0.1247], ["C", 0.8333, 0.5, 0.1247], ["C", 0.0, 0.8333, 0.1247], ["C", 0.0, 0.3333, 0.1247], ["Si", 0.1667, 0.6667, 0.1662], ["Si", 0.3333, 0.0, 0.1662], ["Si", 0.1667, 0.1667, 0.1662], ["Si", 0.3333, 0.5, 0.1662], ["Si", 0.5, 0.8333, 0.1662], ["Si", 0.5, 0.3333, 0.1662], ["Si", 0.6667, 0.6667, 0.1662], ["Si", 0.8333, 0.0, 0.1662], ["Si", 0.6667, 0.1667, 0.1662], ["Si", 0.8333, 0.5, 0.1662], ["Si", 0.0, 0.8333, 0.1662], ["Si", 0.0, 0.3333, 0.1662], ["C", 1.0, 0.5, 0.18], ["C", 0.1667, 0.8333, 0.18], ["C", 0.0, 0.0, 0.18], ["C", 0.1667, 0.3333, 0.18], ["C", 0.3333, 0.6667, 0.18], ["C", 0.3333, 0.1667, 0.18], ["C", 0.5, 0.5, 0.18], ["C", 0.6667, 0.8333, 0.18], ["C", 0.5, 1.0, 0.18], ["C", 0.6667, 0.3333, 0.18], ["C", 0.8333, 0.6667, 0.18], ["C", 0.8333, 0.1667, 0.18], ["Si", 1.0, 0.5, 0.2216], ["Si", 0.1667, 0.8333, 0.2216], ["Si", 0.0, 0.0, 0.2216], ["Si", 0.1667, 0.3333, 0.2216], ["Si", 0.3333, 0.6667, 0.2216], ["Si", 0.3333, 0.1667, 0.2216], ["Si", 0.5, 0.5, 0.2216], ["Si", 0.6667, 0.8333, 0.2216], ["Si", 0.5, 1.0, 0.2216], ["Si", 0.6667, 0.3333, 0.2216], ["Si", 0.8333, 0.6667, 0.2216], ["Si", 0.8333, 0.1667, 0.2216], ["C", 0.1667, 0.6667, 0.2355], ["C", 0.3333, 0.0, 0.2355], ["C", 0.1667, 0.1667, 0.2355], ["C", 0.3333, 0.5, 0.2355], ["C", 0.5, 0.8333, 0.2355], ["C", 0.5, 0.3333, 0.2355], ["C", 0.6667, 0.6667, 0.2355], ["C", 0.8333, 0.0, 0.2355], ["C", 0.6667, 0.1667, 0.2355], ["C", 0.8333, 0.5, 0.2355], ["C", 0.0, 0.8333, 0.2355], ["C", 0.0, 0.3333, 0.2355], ["H", 0.1667, 0.6667, 0.2591], ["H", 0.3333, 0.0, 0.2591], ["H", 0.1667, 0.1667, 0.2591], ["H", 0.3333, 0.5, 0.2591], ["H", 0.5, 0.8333, 0.2591], ["H", 0.5, 0.3333, 0.2591], ["H", 0.6667, 0.6667, 0.2591], ["H", 0.8333, 0.0, 0.2591], ["H", 0.6667, 0.1667, 0.2591], ["H", 0.8333, 0.5, 0.2591], ["H", 0.0, 0.8333, 0.2591], ["H", 0.0, 0.3333, 0.2591], ["O", 0.2162, 0.3184, 0.8375], ["O", 0.9402, 0.8749, 0.7472], ["Y", 0.1292, 0.9424, 0.6712], ["O", 0.4259, 0.8439, 0.9097], ["Y", 0.6828, 0.79, 0.7369], ["O", 0.1331, 0.6699, 0.8508], ["Y", 0.5156, 0.6415, 0.8035], ["O", 0.5045, 0.0221, 0.6407], ["O", 0.684, 0.3349, 0.7013], ["O", 0.782, 0.4579, 0.9135], ["O", 0.085, 0.1417, 0.901], ["Y", 0.2747, 0.5662, 0.7389], ["O", 0.8993, 0.3311, 0.7817], ["O", 0.9793, 0.9812, 0.9625], ["Y", 0.5628, 0.7851, 0.8742], ["Y", 0.3654, 0.2452, 0.7992], ["O", 0.462, 0.783, 0.7288], ["Y", 0.7483, 0.3189, 0.8742], ["O", 0.4816, 0.5024, 0.6411], ["Y", 0.7894, 0.5443, 0.6723], ["O", 0.3889, 0.2929, 0.6999], ["O", 0.6679, 0.2247, 0.8231], ["Y", 0.561, 0.4201, 0.7318], ["O", 0.9064, 0.1046, 0.815], ["O", 0.053, 0.5242, 0.7194], ["O", 0.3215, 0.1662, 0.641], ["Y", 0.5013, 0.1767, 0.6717], ["O", 0.5188, 0.9821, 0.8584], ["O", 0.9994, 0.8065, 0.9088], ["Y", 0.5217, 0.297, 0.9292], ["O", 0.767, 0.9583, 0.8983], ["Al", 0.4941, 0.0684, 0.8283], ["Y", 0.9447, 0.9171, 0.7965], ["Y", 0.718, 0.0811, 0.7909], ["O", 0.1955, 0.5166, 0.9091], ["O", 0.0007, 0.5119, 0.962], ["Y", 0.1833, 0.4999, 0.8604], ["O", 0.7044, 0.8938, 0.6961], ["Y", 0.7964, 0.786, 0.9297], ["Y", 0.2291, 0.7451, 0.8043], ["O", 0.0079, 0.7232, 0.6914], ["Y", 0.2123, 0.7133, 0.9326], ["O", 0.3549, 0.1056, 0.8333], ["O", 0.142, 0.1201, 0.7838], ["Al", 0.8351, 0.4966, 0.9494], ["O", 0.1703, 0.8448, 0.9634], ["O", 0.5433, 0.3542, 0.8716], ["Y", 0.1574, 0.6342, 0.6722], ["Y", 0.5283, 0.6991, 0.6724], ["Y", 0.4312, 0.9653, 0.7411], ["O", 0.4614, 0.9554, 0.7972], ["O", 0.8068, 0.5219, 0.8485], ["Y", 0.2707, 0.3342, 0.6684], ["O", 0.5201, 0.4843, 0.9646], ["O", 0.5701, 0.4571, 0.8114], ["O", 0.3937, 0.6591, 0.8428], ["Y", 0.391, 0.5271, 0.9345], ["O", 0.167, 0.3245, 0.7467], ["O", 0.6059, 0.1521, 0.908], ["Y", 0.1922, 0.1427, 0.734], ["O", 0.3191, 0.0007, 0.7017], ["O", 0.6755, 0.8455, 0.6382], ["O", 0.8338, 0.6514, 0.9642], ["O", 0.6784, 0.1047, 0.7458], ["Y", 0.9357, 0.0836, 0.8633], ["O", 0.8451, 0.1745, 0.9614], ["Y", 0.1571, 0.0207, 0.9328], ["O", 0.0063, 0.9947, 0.6372], ["O", 0.3316, 0.6655, 0.9642], ["O", 0.668, 0.6882, 0.8469], ["Y", 0.8589, 0.0269, 0.6658], ["Al", 0.6324, 0.5081, 0.8489], ["O", 0.843, 0.1804, 0.6394], ["O", 0.4161, 0.2022, 0.7568], ["O", 0.669, 0.8354, 0.9636], ["Y", 0.6497, 0.0039, 0.937], ["O", 0.0092, 0.9408, 0.8448], ["Y", 0.8422, 0.3326, 0.7329], ["O", 0.1734, 0.8227, 0.6389], ["Y", 0.0911, 0.3055, 0.7922], ["O", 0.6616, 0.3508, 0.6402], ["O", 0.2459, 0.5558, 0.7909], ["O", 0.1785, 0.3442, 0.9626], ["Y", 0.9825, 0.7425, 0.8618], ["O", 0.6854, 0.344, 0.966], ["O", 0.6562, 0.6106, 0.7009], ["O", 0.5849, 0.6609, 0.9092], ["Y", 0.2975, 0.2155, 0.8711], ["O", 0.994, 0.507, 0.6409], ["O", 0.2957, 0.5324, 0.6894], ["Y", 0.003, 0.7053, 0.7412], ["O", 0.9867, 0.7053, 0.7984], ["O", 0.4946, 0.0025, 0.9654], ["Al", 0.4508, 0.0023, 0.8919], ["O", 0.7889, 0.494, 0.7528], ["O", 0.9484, 0.3008, 0.8772], ["Y", 0.8077, 0.4652, 0.8001], ["O", 0.5016, 0.5662, 0.7571], ["O", 0.0845, 0.1212, 0.6898], ["O", 0.3198, 0.0492, 0.8989], ["O", 0.3562, 0.3363, 0.9123], ["O", 0.3426, 0.1648, 0.9632], ["O", 0.3391, 0.6764, 0.6399], ["Y", 0.0303, 0.2887, 0.9258], ["O", 0.6992, 0.8501, 0.7864], ["O", 0.8323, 0.6857, 0.6375], ["O", 0.2219, 0.7852, 0.7572]]}, "structure_after_r2scan": {"lattice_angstrom": [[9.228, 5.328, 0.0], [-9.228, 5.328, 0.0], [0.0, 0.0, 45.442]], "sites_fractional": [["Si", 0.9983, 0.5048, 0.6054], ["Si", 0.169, 0.8322, 0.6033], ["Si", 0.9968, 0.9976, 0.602], ["Si", 0.1648, 0.336, 0.5941], ["Si", 0.3337, 0.6714, 0.6038], ["Si", 0.3324, 0.1654, 0.6035], ["Si", 0.4964, 0.4982, 0.6051], ["Si", 0.6648, 0.8338, 0.6034], ["Si", 0.5012, 0.0042, 0.6052], ["Si", 0.6658, 0.3368, 0.6039], ["Si", 0.8338, 0.6723, 0.6034], ["Si", 0.8324, 0.1683, 0.6043], ["C", 0.1657, 0.6654, 0.5895], ["C", 0.3334, 0.001, 0.5896], ["C", 0.1658, 0.1676, 0.5892], ["C", 0.3334, 0.5029, 0.5892], ["C", 0.4997, 0.8365, 0.5899], ["C", 0.4972, 0.3335, 0.5899], ["C", 0.6629, 0.6656, 0.59], ["C", 0.832, 0.0011, 0.5893], ["C", 0.6677, 0.1701, 0.5901], ["C", 0.833, 0.5029, 0.59], ["C", 0.0023, 0.8349, 0.5888], ["C", 0.9977, 0.3366, 0.5899], ["Si", 0.1662, 0.6666, 0.5481], ["Si", 0.3341, 0.0002, 0.5482], ["Si", 0.1668, 0.1661, 0.5467], ["Si", 0.3343, 0.5014, 0.547], ["Si", 0.4998, 0.8345, 0.5483], ["Si", 0.5002, 0.3334, 0.5483], ["Si", 0.6659, 0.6658, 0.5483], ["Si", 0.8319, 0.9994, 0.5479], ["Si", 0.6664, 0.1666, 0.5485], ["Si", 0.8335, 0.5009, 0.5484], ["Si", 0.0001, 0.8329, 0.5478], ["Si", 0.9986, 0.3342, 0.5471], ["C", 0.1667, 0.5, 0.5339], ["C", 0.3333, 0.8333, 0.5339], ["C", 0.1667, 1.0, 0.5339], ["C", 0.3333, 0.3333, 0.5339], ["C", 0.5, 0.6667, 0.5339], ["C", 0.5, 0.1667, 0.5339], ["C", 0.6667, 0.5, 0.5339], ["C", 0.8333, 0.8333, 0.5339], ["C", 0.6667, 1.0, 0.5339], ["C", 0.8333, 0.3333, 0.5339], ["C", 0.0, 0.6667, 0.5339], ["C", 0.0, 0.1667, 0.5339], ["Si", 0.1667, 0.5, 0.4922], ["Si", 0.3333, 0.8333, 0.4922], ["Si", 0.1667, 1.0, 0.4922], ["Si", 0.3333, 0.3333, 0.4922], ["Si", 0.5, 0.6667, 0.4922], ["Si", 0.5, 0.1667, 0.4922], ["Si", 0.6667, 0.5, 0.4922], ["Si", 0.8333, 0.8333, 0.4922], ["Si", 0.6667, 1.0, 0.4922], ["Si", 0.8333, 0.3333, 0.4922], ["Si", 0.0, 0.6667, 0.4922], ["Si", 0.0, 0.1667, 0.4922], ["C", 0.1667, 0.6667, 0.4784], ["C", 0.3333, 0.0, 0.4784], ["C", 0.1667, 0.1667, 0.4784], ["C", 0.3333, 0.5, 0.4784], ["C", 0.5, 0.8333, 0.4784], ["C", 0.5, 0.3333, 0.4784], ["C", 0.6667, 0.6667, 0.4784], ["C", 0.8333, 0.0, 0.4784], ["C", 0.6667, 0.1667, 0.4784], ["C", 0.8333, 0.5, 0.4784], ["C", 0.0, 0.8333, 0.4784], ["C", 0.0, 0.3333, 0.4784], ["Si", 0.1667, 0.6667, 0.4368], ["Si", 0.3333, 0.0, 0.4368], ["Si", 0.1667, 0.1667, 0.4368], ["Si", 0.3333, 0.5, 0.4368], ["Si", 0.5, 0.8333, 0.4368], ["Si", 0.5, 0.3333, 0.4368], ["Si", 0.6667, 0.6667, 0.4368], ["Si", 0.8333, 0.0, 0.4368], ["Si", 0.6667, 0.1667, 0.4368], ["Si", 0.8333, 0.5, 0.4368], ["Si", 0.0, 0.8333, 0.4368], ["Si", 0.0, 0.3333, 0.4368], ["C", 1.0, 0.5, 0.4231], ["C", 0.1667, 0.8333, 0.4231], ["C", 0.0, 0.0, 0.4231], ["C", 0.1667, 0.3333, 0.4231], ["C", 0.3333, 0.6667, 0.4231], ["C", 0.3333, 0.1667, 0.4231], ["C", 0.5, 0.5, 0.4231], ["C", 0.6667, 0.8333, 0.4231], ["C", 0.5, 1.0, 0.4231], ["C", 0.6667, 0.3333, 0.4231], ["C", 0.8333, 0.6667, 0.4231], ["C", 0.8333, 0.1667, 0.4231], ["Si", 1.0, 0.5, 0.3814], ["Si", 0.1667, 0.8333, 0.3814], ["Si", 0.0, 0.0, 0.3814], ["Si", 0.1667, 0.3333, 0.3814], ["Si", 0.3333, 0.6667, 0.3814], ["Si", 0.3333, 0.1667, 0.3814], ["Si", 0.5, 0.5, 0.3814], ["Si", 0.6667, 0.8333, 0.3814], ["Si", 0.5, 1.0, 0.3814], ["Si", 0.6667, 0.3333, 0.3814], ["Si", 0.8333, 0.6667, 0.3814], ["Si", 0.8333, 0.1667, 0.3814], ["C", 0.1667, 0.6667, 0.3675], ["C", 0.3333, 0.0, 0.3675], ["C", 0.1667, 0.1667, 0.3675], ["C", 0.3333, 0.5, 0.3675], ["C", 0.5, 0.8333, 0.3675], ["C", 0.5, 0.3333, 0.3675], ["C", 0.6667, 0.6667, 0.3675], ["C", 0.8333, 0.0, 0.3675], ["C", 0.6667, 0.1667, 0.3675], ["C", 0.8333, 0.5, 0.3675], ["C", 0.0, 0.8333, 0.3675], ["C", 0.0, 0.3333, 0.3675], ["H", 0.1667, 0.6667, 0.344], ["H", 0.3333, 0.0, 0.344], ["H", 0.1667, 0.1667, 0.344], ["H", 0.3333, 0.5, 0.344], ["H", 0.5, 0.8333, 0.344], ["H", 0.5, 0.3333, 0.344], ["H", 0.6667, 0.6667, 0.344], ["H", 0.8333, 0.0, 0.344], ["H", 0.6667, 0.1667, 0.344], ["H", 0.8333, 0.5, 0.344], ["H", 0.0, 0.8333, 0.344], ["H", 0.0, 0.3333, 0.344], ["Si", 0.0024, 0.5009, 0.9995], ["Si", 0.1676, 0.8349, 0.9998], ["Si", 0.9943, 0.9953, 0.9988], ["Si", 0.1695, 0.3327, 0.9985], ["Si", 0.3351, 0.6657, 0.0001], ["Si", 0.3328, 0.163, 0.9998], ["Si", 0.5042, 0.4944, 1.0], ["Si", 0.6658, 0.8309, 0.9999], ["Si", 0.4976, 0.9987, 0.0007], ["Si", 0.6682, 0.3306, 0.0022], ["Si", 0.8336, 0.6643, 0.0008], ["Si", 0.8349, 0.1665, 0.9985], ["C", 0.1676, 0.6666, 0.0131], ["C", 0.332, 0.9985, 0.0145], ["C", 0.1645, 0.1637, 0.0125], ["C", 0.3363, 0.4983, 0.013], ["C", 0.5001, 0.8318, 0.0138], ["C", 0.5, 0.3285, 0.0144], ["C", 0.6675, 0.6651, 0.0136], ["C", 0.8321, 0.9995, 0.0132], ["C", 0.6686, 0.1645, 0.0139], ["C", 0.836, 0.4994, 0.0143], ["C", 0.9994, 0.832, 0.0134], ["C", 0.002, 0.3336, 0.0123], ["Si", 0.1666, 0.6666, 0.0551], ["Si", 0.3328, 0.9997, 0.0555], ["Si", 0.166, 0.1659, 0.0547], ["Si", 0.3339, 0.4995, 0.0549], ["Si", 0.5, 0.8329, 0.0553], ["Si", 0.4995, 0.332, 0.0556], ["Si", 0.6667, 0.6665, 0.0553], ["Si", 0.8331, 0.0002, 0.055], ["Si", 0.6672, 0.1659, 0.0554], ["Si", 0.8342, 0.5001, 0.0557], ["Si", 0.9999, 0.8334, 0.0551], ["Si", 0.0001, 0.3332, 0.0547], ["C", 0.1667, 0.5, 0.0691], ["C", 0.3333, 0.8333, 0.0691], ["C", 0.1667, 1.0, 0.0691], ["C", 0.3333, 0.3333, 0.0691], ["C", 0.5, 0.6667, 0.0691], ["C", 0.5, 0.1667, 0.0691], ["C", 0.6667, 0.5, 0.0691], ["C", 0.8333, 0.8333, 0.0691], ["C", 0.6667, 1.0, 0.0691], ["C", 0.8333, 0.3333, 0.0691], ["C", 0.0, 0.6667, 0.0691], ["C", 0.0, 0.1667, 0.0691], ["Si", 0.1667, 0.5, 0.1108], ["Si", 0.3333, 0.8333, 0.1108], ["Si", 0.1667, 1.0, 0.1108], ["Si", 0.3333, 0.3333, 0.1108], ["Si", 0.5, 0.6667, 0.1108], ["Si", 0.5, 0.1667, 0.1108], ["Si", 0.6667, 0.5, 0.1108], ["Si", 0.8333, 0.8333, 0.1108], ["Si", 0.6667, 1.0, 0.1108], ["Si", 0.8333, 0.3333, 0.1108], ["Si", 0.0, 0.6667, 0.1108], ["Si", 0.0, 0.1667, 0.1108], ["C", 0.1667, 0.6667, 0.1247], ["C", 0.3333, 0.0, 0.1247], ["C", 0.1667, 0.1667, 0.1247], ["C", 0.3333, 0.5, 0.1247], ["C", 0.5, 0.8333, 0.1247], ["C", 0.5, 0.3333, 0.1247], ["C", 0.6667, 0.6667, 0.1247], ["C", 0.8333, 0.0, 0.1247], ["C", 0.6667, 0.1667, 0.1247], ["C", 0.8333, 0.5, 0.1247], ["C", 0.0, 0.8333, 0.1247], ["C", 0.0, 0.3333, 0.1247], ["Si", 0.1667, 0.6667, 0.1662], ["Si", 0.3333, 0.0, 0.1662], ["Si", 0.1667, 0.1667, 0.1662], ["Si", 0.3333, 0.5, 0.1662], ["Si", 0.5, 0.8333, 0.1662], ["Si", 0.5, 0.3333, 0.1662], ["Si", 0.6667, 0.6667, 0.1662], ["Si", 0.8333, 0.0, 0.1662], ["Si", 0.6667, 0.1667, 0.1662], ["Si", 0.8333, 0.5, 0.1662], ["Si", 0.0, 0.8333, 0.1662], ["Si", 0.0, 0.3333, 0.1662], ["C", 1.0, 0.5, 0.18], ["C", 0.1667, 0.8333, 0.18], ["C", 0.0, 0.0, 0.18], ["C", 0.1667, 0.3333, 0.18], ["C", 0.3333, 0.6667, 0.18], ["C", 0.3333, 0.1667, 0.18], ["C", 0.5, 0.5, 0.18], ["C", 0.6667, 0.8333, 0.18], ["C", 0.5, 1.0, 0.18], ["C", 0.6667, 0.3333, 0.18], ["C", 0.8333, 0.6667, 0.18], ["C", 0.8333, 0.1667, 0.18], ["Si", 1.0, 0.5, 0.2216], ["Si", 0.1667, 0.8333, 0.2216], ["Si", 0.0, 0.0, 0.2216], ["Si", 0.1667, 0.3333, 0.2216], ["Si", 0.3333, 0.6667, 0.2216], ["Si", 0.3333, 0.1667, 0.2216], ["Si", 0.5, 0.5, 0.2216], ["Si", 0.6667, 0.8333, 0.2216], ["Si", 0.5, 1.0, 0.2216], ["Si", 0.6667, 0.3333, 0.2216], ["Si", 0.8333, 0.6667, 0.2216], ["Si", 0.8333, 0.1667, 0.2216], ["C", 0.1667, 0.6667, 0.2355], ["C", 0.3333, 0.0, 0.2355], ["C", 0.1667, 0.1667, 0.2355], ["C", 0.3333, 0.5, 0.2355], ["C", 0.5, 0.8333, 0.2355], ["C", 0.5, 0.3333, 0.2355], ["C", 0.6667, 0.6667, 0.2355], ["C", 0.8333, 0.0, 0.2355], ["C", 0.6667, 0.1667, 0.2355], ["C", 0.8333, 0.5, 0.2355], ["C", 0.0, 0.8333, 0.2355], ["C", 0.0, 0.3333, 0.2355], ["H", 0.1667, 0.6667, 0.2591], ["H", 0.3333, 0.0, 0.2591], ["H", 0.1667, 0.1667, 0.2591], ["H", 0.3333, 0.5, 0.2591], ["H", 0.5, 0.8333, 0.2591], ["H", 0.5, 0.3333, 0.2591], ["H", 0.6667, 0.6667, 0.2591], ["H", 0.8333, 0.0, 0.2591], ["H", 0.6667, 0.1667, 0.2591], ["H", 0.8333, 0.5, 0.2591], ["H", 0.0, 0.8333, 0.2591], ["H", 0.0, 0.3333, 0.2591], ["O", 0.1784, 0.2918, 0.8419], ["O", 0.9695, 0.8757, 0.7459], ["Y", 0.1081, 0.9209, 0.6708], ["O", 0.4199, 0.8367, 0.9087], ["Y", 0.7258, 0.7733, 0.7344], ["O", 0.1144, 0.6454, 0.8495], ["Y", 0.512, 0.6416, 0.8001], ["O", 0.5041, 0.0191, 0.6406], ["O", 0.6773, 0.3221, 0.7005], ["O", 0.7727, 0.4572, 0.9127], ["O", 0.0817, 0.1327, 0.9013], ["Y", 0.2651, 0.5434, 0.7362], ["O", 0.896, 0.3139, 0.7802], ["O", 0.9775, 0.9795, 0.9626], ["Y", 0.5594, 0.7795, 0.8728], ["Y", 0.3834, 0.22, 0.7986], ["O", 0.3791, 0.7542, 0.7048], ["Y", 0.7348, 0.3111, 0.8748], ["O", 0.4693, 0.4898, 0.6407], ["Y", 0.8012, 0.5313, 0.671], ["O", 0.3844, 0.2858, 0.6985], ["O", 0.6434, 0.2087, 0.816], ["Y", 0.5567, 0.41, 0.7299], ["O", 0.9013, 0.0881, 0.8133], ["O", 0.0455, 0.5072, 0.7207], ["O", 0.3183, 0.161, 0.6398], ["Y", 0.4939, 0.173, 0.6699], ["O", 0.5458, 0.9992, 0.8609], ["O", 0.9959, 0.7921, 0.9092], ["Y", 0.5108, 0.2848, 0.9318], ["O", 0.7658, 0.9494, 0.8982], ["Al", 0.4941, 0.0427, 0.8281], ["Y", 0.9537, 0.9115, 0.7969], ["Y", 0.7131, 0.0614, 0.7877], ["O", 0.1856, 0.5063, 0.9101], ["O", 0.9956, 0.5088, 0.9617], ["Y", 0.1741, 0.4861, 0.8622], ["O", 0.6913, 0.8775, 0.6994], ["Y", 0.7888, 0.7783, 0.9292], ["Y", 0.2361, 0.7267, 0.8055], ["O", 0.0099, 0.7096, 0.6925], ["Y", 0.2066, 0.7064, 0.933], ["O", 0.3391, 0.0566, 0.8312], ["O", 0.1543, 0.1157, 0.7852], ["Al", 0.8306, 0.4944, 0.9488], ["O", 0.1683, 0.8403, 0.9636], ["O", 0.5268, 0.3368, 0.8644], ["Y", 0.1744, 0.6384, 0.6736], ["Y", 0.511, 0.6829, 0.6729], ["Y", 0.4222, 0.9385, 0.7315], ["O", 0.4753, 0.9123, 0.8015], ["O", 0.7951, 0.511, 0.846], ["Y", 0.2537, 0.3054, 0.6674], ["O", 0.5141, 0.4796, 0.9644], ["O", 0.5594, 0.4523, 0.8064], ["O", 0.3799, 0.6528, 0.8419], ["Y", 0.3845, 0.5188, 0.934], ["O", 0.1595, 0.3073, 0.746], ["O", 0.601, 0.1507, 0.9097], ["Y", 0.1887, 0.1239, 0.7339], ["O", 0.3012, 0.9968, 0.7009], ["O", 0.6681, 0.8374, 0.6393], ["O", 0.8299, 0.6482, 0.9641], ["O", 0.6632, 0.0852, 0.7431], ["Y", 0.9371, 0.0835, 0.8624], ["O", 0.8385, 0.1676, 0.9615], ["Y", 0.1496, 0.0076, 0.9332], ["O", 0.0038, 0.0012, 0.6376], ["O", 0.3304, 0.6621, 0.9639], ["O", 0.6508, 0.6752, 0.8438], ["Y", 0.8435, 0.0138, 0.6666], ["Al", 0.6212, 0.4977, 0.8441], ["O", 0.8484, 0.1771, 0.6398], ["O", 0.4166, 0.1931, 0.7545], ["O", 0.6669, 0.8303, 0.9636], ["Y", 0.645, 0.9949, 0.937], ["O", 0.9981, 0.9232, 0.8452], ["Y", 0.833, 0.3173, 0.7321], ["O", 0.1768, 0.8227, 0.6389], ["Y", 0.0928, 0.2919, 0.7921], ["O", 0.659, 0.3459, 0.6397], ["O", 0.2522, 0.5386, 0.7894], ["O", 0.1749, 0.339, 0.9624], ["Y", 0.9734, 0.7261, 0.8626], ["O", 0.6841, 0.3426, 0.9661], ["O", 0.6689, 0.5998, 0.6997], ["O", 0.5776, 0.6572, 0.9084], ["Y", 0.2884, 0.1996, 0.8708], ["O", 0.9958, 0.5067, 0.6414], ["O", 0.2721, 0.4922, 0.6874], ["Y", 0.0176, 0.6903, 0.7424], ["O", 0.9934, 0.6889, 0.7949], ["O", 0.4947, 0.0015, 0.9653], ["Al", 0.4512, 0.9998, 0.8925], ["O", 0.7851, 0.484, 0.7519], ["O", 0.9333, 0.2905, 0.8784], ["Y", 0.8088, 0.4508, 0.7984], ["O", 0.5031, 0.5824, 0.7509], ["O", 0.0694, 0.1012, 0.6909], ["O", 0.3168, 0.0422, 0.8993], ["O", 0.3599, 0.3331, 0.9103], ["O", 0.333, 0.1581, 0.9637], ["O", 0.3384, 0.6691, 0.6394], ["Y", 0.0209, 0.275, 0.9267], ["O", 0.7149, 0.8386, 0.782], ["O", 0.8409, 0.6881, 0.6387], ["O", 0.2426, 0.7697, 0.757]]}, "definitions": "The barrier for holes is the channel's valence edge less the insulator's, and that for electrons is the insulator's conduction edge less the channel's. By our own rule, the glass's valence edge passes over one filled level for every 20 anions, which in oxides usually puts it 0.2 to 0.7 eV under the highest, and with nitrogen can put it further. Its conduction edge passes over up to as many empty levels that are spread over fewer than ten atoms.", "run_times": ["r²SCAN and HSE06 on the channel's crystal (8 atoms): 8 s on 16 vCPUs (Intel Xeon).", "melt, quench and vibrations of the glass with PET-MAD, 6 runs (100 atoms): 1,407 to 1,757 s each on 4 vCPUs (AMD EPYC).", "r²SCAN relaxation of the glass in the DFT code, 6 runs (100 atoms): 154 to 314 s each on 16 vCPUs (AMD EPYC).", "levels of the glass in the DFT code, once with HSE06 and twice with dielectric-dependent PBE0, 6 runs (100 atoms): 286 to 358 s each on 16 vCPUs (AMD EPYC, Intel Xeon).", "melt and quench of the insulator on the channel with PET-MAD, 10 runs (275 atoms): 812 to 1,615 s each on 16 vCPUs (AMD EPYC, Intel Xeon).", "r²SCAN relaxation of the stack in the DFT code, 10 runs (371 atoms): 208 to 625 s each on 16 vCPUs (AMD EPYC, Intel Xeon)."]}